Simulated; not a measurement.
{"material": "amorphous Sb₄₁Ge₂₇Se₃₂", "family": "infrared chalcogenide glasses", "design": {"base": "Sb", "second": "Ge", "second_percent": 27, "third": "Se", "third_percent": 32, "fourth": null, "fourth_percent": 0}, "nominal_atomic_percent": {"Ge": 27.0, "Sb": 41.0, "Se": 32.0}, "method": "One cell of this glass, which learned potentials quenched from the melt and DFT then relaxed. One cell's values scatter about the glass's. The melts were cooled under a load, which was chosen to bring six trial glasses near their measured densities. So fast a quench leaves more disorder than a real glass has, and the composition may really crystallise or unmix. The cells were relaxed in r²SCAN+rVV10 at one k-point, without spin, first by VASP and then more tightly by our DFT code, which moved this cell's atoms by up to 0.19 Å. The density, the neighbours, the spectrum and HSE06's levels are our DFT code's, of the cells as it left them. The moduli, the formation energy and any dielectric constant are VASP's, of the cells as VASP had left them. A cell counts as relaxed if no force is over 0.15 eV/Å. A learned potential proposes how the ions follow a strain or a field, and directions in which it slides are pinned. That can leave one cell's modulus a fifth too high. The moduli are Voigt's averages, an upper bound. Neighbours are counted within 0.4 Å of the sum of their covalent radii but not across four-membered rings, and their means are over the atoms. The mean bond length averages each kind of bond's median. The formation energy is from the elements' crystals and molecules, whose runs had their own cutoff and k-meshes, with no correction. The electrons' responses are plain r²SCAN's. The spectrum is our DFT code's, of independent electrons on a 2×2×2 mesh, with the empty bands raised by HSE06's shift. Tauc's line is fitted where α is 100,000 to 400,000 per cm. The index is at 1550 nm, from that spectrum alone. The index leaves out the defects' absorption, below the Tauc gap or under 0.25 eV in r²SCAN. A nearly gapless cell's index can be a fifth from the others'. In plain r²SCAN this cell's gap is 0.37 eV at Γ, but 0.01 eV on the spectrum's mesh, so a gap at Γ overstates its band gap.", "check_against_measurements": {"summary": "Against measurements on chalcogenide films and glasses, this method's mean error, and its root-mean-square error in a change, were: density 3% low and 4% (32 cases, and 1 with no value); Young's modulus 14% low and 20% (32 cases); index 7% high and 11% (18 cases); dielectric constant κ 4% high and 24% (8 cases, and 2 with no value); Tauc gap 22% low and 29% (27 cases). Over amorphous materials of all sorts, they were 1% high and 2% for 50 bond lengths, and 1% high and 13% for 53 coordination numbers. Between like materials the Tauc gap did no better than predicting no change. There were too few cases to judge dielectric constant κ. No formation energy or thermal conductivity was compared. The check didn't have our DFT code's relaxation, spectra and levels, so the errors with those are untested.", "properties": {"density": {"bar": "met", "least_change_taken_as_resolved": "10%"}, "Young's modulus": {"bar": "missed, with an error in a change of 20%, against a bar of 13% and 44% for predicting no change", "least_change_taken_as_resolved": "22%"}, "refractive index": {"bar": "missed, with an error in a change of 11%, against a bar of 3.5% and 22% for predicting no change", "least_change_taken_as_resolved": "13%"}, "mean bond length": {"bar": "missed, with an error in a change of 2.7% among films, against a bar of 2% and 22% for predicting no change", "least_change_taken_as_resolved": "4%"}, "mean coordination number": {"bar": "missed, with an error in a change of 13% (15% among films), against a bar of 10% and 69% for predicting no change", "least_change_taken_as_resolved": "17%"}}, "failed": {"Tauc gap, between like materials": "an error in a change of 29%, against a bar of 9% and 24% for predicting no change"}}, "atoms_in_the_cell": {"Ge": 26, "Sb": 40, "Se": 31}, "density_g_per_cm3": 5.483, "youngs_modulus_gpa": null, "mean_coordination": 2.99, "mean_bond_length_angstrom": 2.646, "formation_energy_ev_per_atom": -0.019, "refractive_index": 4.681, "tauc_gap_ev": 0.422, "bulk_modulus_gpa": null, "shear_modulus_gpa": null, "hse06_gap_between_levels_at_gamma_ev": 0.465, "failures": ["It gave no response to a field. The electrons didn't reach self-consistency."], "structure_from_the_learned_potential": {"cubic_cell_side_angstrom": 14.059, "positions_angstrom": {"Ge": [[0.627, 0.235, 8.319], [1.861, 6.292, 2.524], [0.585, 13.079, 0.111], [9.04, 1.671, 12.157], [11.335, 13.939, 6.708], [9.946, 3.491, 3.464], [2.647, 11.515, 8.597], [5.741, 0.722, 2.423], [12.258, 8.164, 3.346], [8.764, 5.161, 9.984], [13.658, 12.873, 2.418], [12.829, 11.297, 9.445], [7.971, 0.322, 1.339], [3.67, 6.26, 5.953], [4.103, 4.419, 9.381], [12.357, 5.714, 2.785], [7.066, 2.075, 10.594], [2.05, 7.667, 4.605], [11.901, 2.6, 0.229], [8.54, 14.025, 4.827], [9.8, 7.66, 3.6], [0.478, 10.59, 7.77], [11.291, 12.815, 13.522], [0.739, 13.624, 5.861], [7.281, 10.383, 5.265], [0.412, 4.472, 3.445]], "Sb": [[2.566, 2.916, 0.866], [10.399, 3.142, 9.165], [13.124, 10.211, 1.743], [7.025, 12.88, 13.338], [1.955, 11.158, 12.936], [13.824, 9.736, 11.477], [1.772, 9.504, 1.19], [13.739, 7.471, 5.776], [2.783, 10.145, 4.132], [4.903, 9.871, 6.421], [11.698, 10.162, 13.329], [3.302, 4.363, 11.987], [6.686, 3.425, 5.505], [3.785, 3.718, 5.225], [0.609, 1.877, 2.693], [5.442, 8.0, 2.984], [10.803, 11.414, 5.837], [0.63, 3.177, 11.398], [5.294, 13.268, 11.003], [3.684, 2.302, 7.771], [2.92, 0.253, 13.878], [0.485, 7.005, 0.309], [0.101, 11.108, 5.202], [6.094, 10.528, 0.725], [7.322, 11.827, 3.024], [8.659, 9.4, 0.331], [6.363, 5.543, 13.299], [10.138, 11.196, 2.927], [9.405, 13.104, 11.676], [2.628, 0.767, 4.383], [8.259, 8.605, 11.632], [11.077, 13.738, 1.962], [12.096, 7.112, 11.32], [11.369, 7.624, 8.588], [3.705, 13.046, 2.281], [7.866, 6.931, 1.661], [2.218, 7.037, 12.049], [5.675, 8.905, 9.137], [12.209, 13.958, 9.284], [0.306, 5.785, 10.211]], "Se": [[4.921, 2.889, 1.951], [1.134, 2.573, 8.234], [8.737, 7.041, 8.579], [4.288, 12.373, 7.118], [6.166, 0.844, 4.916], [10.722, 4.681, 1.288], [5.895, 7.074, 5.447], [8.821, 5.631, 12.354], [4.167, 6.054, 1.845], [11.057, 2.927, 11.87], [12.098, 4.653, 8.226], [13.139, 14.055, 12.595], [9.506, 1.447, 6.557], [0.336, 4.88, 5.789], [6.939, 0.167, 9.198], [10.729, 10.258, 9.126], [7.576, 4.157, 3.2], [5.786, 7.823, 12.175], [13.894, 3.965, 13.826], [10.74, 5.602, 4.715], [6.652, 4.081, 9.245], [8.284, 12.113, 6.627], [2.093, 13.377, 9.996], [0.656, 8.3, 8.259], [12.957, 1.006, 5.36], [3.514, 9.906, 10.127], [3.558, 6.523, 8.36], [8.937, 8.664, 5.66], [8.256, 2.45, 0.187], [5.062, 1.738, 11.818], [7.19, 10.712, 10.294]]}}, "structure_relaxed_by_dft": {"cubic_cell_side_angstrom": 14.075, "positions_angstrom": {"Ge": [[0.596, 0.283, 8.279], [1.894, 6.272, 2.5], [0.617, 13.064, 0.108], [8.898, 1.732, 12.133], [11.296, 13.957, 6.654], [10.153, 3.33, 3.771], [2.614, 11.525, 8.528], [5.704, 0.724, 2.446], [12.222, 8.097, 3.311], [8.833, 5.231, 9.947], [13.711, 12.879, 2.47], [12.841, 11.474, 9.527], [8.035, 0.395, 1.466], [3.628, 6.201, 5.931], [4.04, 4.485, 9.373], [12.332, 5.662, 2.763], [6.945, 2.095, 10.564], [2.056, 7.631, 4.565], [11.893, 2.519, 0.131], [8.437, 13.97, 4.769], [9.695, 7.638, 3.69], [0.392, 10.684, 7.825], [11.287, 12.989, 13.632], [0.61, 13.647, 5.839], [7.317, 10.375, 5.228], [0.417, 4.514, 3.44]], "Sb": [[2.585, 2.935, 0.856], [10.43, 3.179, 9.079], [13.103, 10.24, 1.847], [7.006, 12.961, 13.394], [2.027, 11.115, 12.978], [13.737, 9.89, 11.62], [1.748, 9.54, 1.213], [13.687, 7.508, 5.611], [3.079, 9.974, 4.029], [4.928, 9.843, 6.355], [11.627, 10.329, 13.457], [3.268, 4.212, 11.999], [6.663, 3.181, 5.635], [3.797, 3.635, 5.247], [0.565, 1.963, 2.648], [5.541, 8.025, 3.034], [10.915, 11.378, 5.83], [0.526, 3.274, 11.402], [5.465, 13.026, 10.825], [3.693, 2.313, 7.836], [2.933, 0.25, 13.913], [0.581, 7.058, 0.288], [13.885, 11.153, 5.272], [6.294, 10.457, 0.589], [7.369, 11.768, 2.93], [8.761, 9.059, 0.458], [6.439, 5.642, 13.188], [10.25, 11.291, 2.948], [9.386, 13.19, 11.782], [2.504, 0.73, 4.336], [8.554, 8.519, 11.67], [11.152, 13.887, 2.06], [12.172, 7.259, 11.442], [11.603, 7.781, 8.63], [3.665, 13.049, 2.295], [7.77, 6.61, 1.604], [2.42, 6.998, 12.176], [5.707, 8.914, 9.132], [12.159, 0.013, 9.221], [0.41, 5.933, 10.338]], "Se": [[4.913, 2.937, 2.007], [1.146, 2.619, 8.193], [8.818, 7.163, 8.652], [4.215, 12.341, 6.981], [6.034, 0.686, 4.96], [10.687, 4.407, 1.448], [5.881, 7.002, 5.453], [8.979, 5.855, 12.355], [4.201, 6.156, 1.819], [10.939, 2.899, 11.763], [12.194, 4.746, 8.397], [13.181, 0.019, 12.608], [9.385, 1.365, 6.571], [0.25, 4.9, 5.771], [7.051, 0.183, 9.145], [10.824, 10.367, 8.949], [7.731, 3.769, 3.39], [5.983, 7.955, 12.008], [13.812, 3.988, 13.856], [10.836, 5.63, 4.798], [6.604, 4.198, 9.344], [8.095, 12.221, 6.543], [2.133, 13.448, 9.894], [0.452, 8.422, 8.427], [12.908, 1.119, 5.384], [3.497, 9.928, 10.073], [3.474, 6.567, 8.334], [8.965, 8.707, 5.807], [8.194, 2.5, 0.174], [4.988, 1.58, 11.752], [7.238, 10.76, 10.089]]}}, "structure_as_vasp_had_left_it": {"cubic_cell_side_angstrom": 14.076, "positions_angstrom": {"Ge": [[0.602, 0.272, 8.307], [1.827, 6.263, 2.495], [0.618, 13.104, 0.11], [8.912, 1.758, 12.129], [11.314, 13.947, 6.654], [10.2, 3.336, 3.793], [2.619, 11.521, 8.55], [5.723, 0.729, 2.439], [12.231, 8.165, 3.4], [8.847, 5.207, 9.968], [13.701, 12.897, 2.47], [12.847, 11.444, 9.529], [8.039, 0.391, 1.422], [3.641, 6.207, 5.915], [4.038, 4.506, 9.378], [12.317, 5.715, 2.808], [6.952, 2.114, 10.56], [2.01, 7.608, 4.574], [11.852, 2.569, 0.169], [8.477, 13.974, 4.754], [9.693, 7.637, 3.713], [0.408, 10.679, 7.803], [11.307, 13.027, 13.614], [0.64, 13.665, 5.853], [7.307, 10.381, 5.237], [0.376, 4.491, 3.438]], "Sb": [[2.61, 2.958, 0.864], [10.419, 3.123, 9.08], [13.086, 10.252, 1.82], [7.034, 12.945, 13.359], [2.046, 11.174, 12.976], [13.797, 9.864, 11.602], [1.728, 9.527, 1.184], [13.692, 7.375, 5.74], [2.902, 10.026, 4.041], [4.892, 9.857, 6.342], [11.647, 10.367, 13.393], [3.265, 4.229, 12.005], [6.681, 3.14, 5.671], [3.805, 3.624, 5.257], [0.577, 1.942, 2.627], [5.441, 8.046, 2.977], [10.911, 11.353, 5.823], [0.526, 3.247, 11.41], [5.496, 13.011, 10.775], [3.702, 2.313, 7.866], [2.957, 0.263, 13.909], [0.495, 7.035, 0.277], [13.969, 11.163, 5.233], [6.408, 10.406, 0.561], [7.383, 11.76, 2.928], [8.865, 8.978, 0.473], [6.382, 5.67, 13.196], [10.255, 11.297, 2.931], [9.413, 13.221, 11.749], [2.532, 0.738, 4.333], [8.573, 8.495, 11.673], [11.141, 13.915, 2.051], [12.096, 7.225, 11.443], [11.537, 7.746, 8.633], [3.697, 13.042, 2.286], [7.68, 6.614, 1.633], [2.351, 7.001, 12.162], [5.717, 8.931, 9.103], [12.158, 14.072, 9.239], [0.342, 5.894, 10.319]], "Se": [[4.933, 2.953, 2.039], [1.151, 2.61, 8.252], [8.811, 7.149, 8.657], [4.213, 12.357, 6.997], [6.057, 0.649, 4.962], [10.658, 4.485, 1.469], [5.878, 7.034, 5.392], [8.98, 5.86, 12.367], [4.126, 6.14, 1.786], [10.957, 2.937, 11.784], [12.131, 4.717, 8.324], [13.192, 0.101, 12.625], [9.42, 1.389, 6.554], [0.319, 4.78, 5.791], [7.084, 0.21, 9.123], [10.811, 10.359, 8.94], [7.766, 3.72, 3.426], [5.981, 7.979, 12.009], [13.819, 3.993, 13.879], [10.831, 5.64, 4.854], [6.6, 4.22, 9.343], [8.167, 12.21, 6.546], [2.138, 13.437, 9.924], [0.469, 8.401, 8.379], [12.924, 1.119, 5.388], [3.507, 9.918, 10.086], [3.469, 6.577, 8.32], [8.971, 8.733, 5.824], [8.195, 2.519, 0.172], [4.996, 1.577, 11.739], [7.249, 10.782, 10.048]]}}, "notes_on_the_results": {"why_null": "Values of youngs_modulus_gpa, bulk_modulus_gpa and shear_modulus_gpa that aren't known to be sound are left out."}, "run_times": ["melt and quench on a learned NEP in LAMMPS, and an anneal on PET-MAD-S 1.6, 6 runs (97 to 103 atoms): 862 to 1,410 s each on 4 vCPUs (AMD EPYC).", "r²SCAN+rVV10 relaxation in our DFT code, 6 runs (97 to 103 atoms): 55 to 104 s each on 8 vCPUs (AMD EPYC).", "r²SCAN optical spectrum and HSE06 levels in our DFT code, 6 runs (97 to 103 atoms): 113 to 257 s each on 16 vCPUs (AMD EPYC, Intel Xeon)."]}